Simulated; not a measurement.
{"formula": "Pd4SnB", "space_group": "Cmc2_1", "property": "Bader charges", "method": {"name": "r²SCAN, with Bader's analysis of the density", "program": "our DFT code", "known_error": "In our tests on over 100 crystals, our DFT code's and VASP's mean charges of an element differed by 0.01 e in the median, and by about 0.3 e at most, in perchlorates, where our DFT code's match a calculation with all the electrons."}, "notes": ["Sites are numbered by element in the order of the structure's list, and are given only where an element's atoms differ by 0.05 e or more.", "A Bader charge is not an oxidation state: in a salt it's usually smaller, and in an alloy it also counts how the atoms share the space.", "Our own script averages the atoms' charges, and gives any maximum of the density on a bond between two like atoms of a non-metal or metalloid to those atoms.", "Electrons between the atoms, as in an electride, count as an atom's unless the density has a maximum there.", "The values leave out spin–orbit coupling."], "structure": {"cell": {"a": 4.36, "b": 14.92, "c": 5.635}, "sites": [["Pd", "4a", 0, 0.0283, 0], ["Pd", "4a", 0, 0.1741, 0.3783], ["Pd", "4a", 0, 0.2101, 0.8752], ["Pd", "4a", 0, 0.4104, 0.1373], ["Sn", "4a", 0, 0.3689, 0.6228], ["B", "4a", 0, 0.0971, 0.6715]], "relaxed_in": "r²SCAN", "starting_structure": "a calculated one from the Alexandria database"}, "values": {"mean_charges_e": {"Pd": -0.24, "Sn": 0.73, "B": 0.24}, "charges_of_unlike_sites_e": {"Pd1": -0.23, "Pd2": -0.3, "Pd3": -0.29, "Pd4": -0.16}, "mean_basin_volumes_Å3": {"Pd": 17.0, "Sn": 17.2, "B": 6.4}}, "ground_state": {"method": "r²SCAN", "program": "our DFT code", "energy_above_hull_meV_per_atom": 72, "magnetic_order": "none"}, "run_times": {"this_property": ["Our DFT code, r²SCAN single point with Bader charges (12 atoms, 480 k-points): 2.3 min on 4 vCPUs (Intel Xeon)."]}}